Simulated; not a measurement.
{"formula": "BaCaP4O12", "space_group": "P2_1/c", "property": "phonon spectrum", "method": {"name": "harmonic phonons by finite displacements in r²SCAN", "program": "The DFT code for the forces and phonopy 4.13 for the interpolation, with our own scripts for the force constants and sums", "known_error": "In our tests of r²SCAN on insulators without moments, the highest optical frequency at Γ, without any longitudinal shift, was typically 1.3% from the measured one (91 crystals) and the entropy at 298 K 1.2% (62), with nine in ten within about 6 and 4%, but one soft polar mode was 30% too low."}, "notes": ["The force constants are from frozen waves at 8 distinct wavevectors, on a superlattice that is at least 14 Å across.", "The LO–TO splitting is from Born charges and ε∞ found by perturbation theory with r²SCAN.", "The optical frequencies at Γ are without the shift of the longitudinal modes.", "The sums over the modes are given whether or not the crystal survives to each temperature, and leave out anharmonicity and thermal expansion.", "An instability between the calculated wavevectors could be missed, as could a weak one to a uniform strain.", "The Debye temperature is that of a Debye spectrum with the same mean frequency, and can lie far from the usual one, which rests on the sound waves.", "The dispersion's lines are in the reciprocal axes of the conventional cell, and run from Γ up to the wave that doubles the primitive cell. A point with * is interpolated, which is least sure for the lowest branches, and can make a real mode imaginary. At ζ = 0 the longitudinal modes have their shift for that direction. Only the lowest and the highest modes are listed, and … stands for the rest.", "Wavevectors q are in the reciprocal axes of the conventional cell.", "The remaining notes are on the crystal's structure and ground state.", "The gap in r²SCAN is typically 20 to 30% too narrow, by our tests."], "values": {"has_imaginary_modes": false, "highest_frequency_cm-1": 1328, "optical_frequencies_at_gamma_cm-1": [47, 53, 55, 56, 63, 64, 65, 66, 66, 68, 77, 79, 79, 86, 86, 87, 90, 92, 98, 102, 104, 107, 108, 109, 112, 117, 119, 121, 122, 124, 125, 126, 127, 132, 133, 134, 137, 137, 144, 149, 151, 154, 156, 160, 161, 165, 172, 177, 180, 183, 184, 186, 190, 193, 193, 195, 196, 210, 211, 217, 219, 227, 229, 235, 235, 244, 250, 251, 252, 255, 260, 263, 269, 275, 275, 278, 291, 301, 303, 305, 306, 306, 308, 312, 318, 321, 324, 326, 327, 335, 337, 337, 339, 352, 354, 354, 359, 366, 366, 368, 368, 378, 380, 382, 382, 401, 401, 403, 409, 418, 418, 419, 420, 445, 448, 449, 452, 460, 460, 461, 461, 493, 495, 497, 499, 506, 506, 509, 510, 519, 520, 520, 521, 524, 528, 535, 536, 539, 543, 546, 559, 559, 562, 562, 566, 589, 590, 591, 591, 671, 674, 676, 679, 699, 701, 706, 708, 739, 740, 740, 743, 772, 772, 778, 779, 903, 903, 903, 903, 1006, 1006, 1006, 1012, 1031, 1031, 1050, 1052, 1067, 1067, 1068, 1070, 1074, 1075, 1076, 1082, 1112, 1114, 1116, 1119, 1122, 1123, 1132, 1136, 1159, 1159, 1167, 1170, 1212, 1212, 1224, 1226, 1233, 1233, 1239, 1241, 1242, 1246, 1260, 1260, 1263, 1297, 1305, 1316], "highest_longitudinal_frequency_at_gamma_cm-1": 1328, "frequencies_at_zone_boundary_cm-1": {"q = (0, 0, 1/2)": [28, 28, 32, 32, 50, 50, 63, 63, 64, 64, 65, 65, 74, 74, 79, 79, 83, 83, 91, 91, 98, 98, 101, 101, 110, 110, 112, 112, 117, 117, 121, 121, 122, 122, 126, 126, 130, 130, 136, 136, 146, 146, 152, 152, 156, 156, 157, 157, 168, 168, 178, 178, 184, 184, 192, 192, 192, 192, 196, 196, 209, 209, 219, 219, 227, 227, 238, 238, 245, 245, 252, 252, 258, 258, 273, 273, 277, 277, 286, 286, 303, 303, 306, 306, 309, 309, 315, 315, 323, 323, 329, 329, 335, 335, 338, 338, 353, 353, 356, 356, 367, 367, 368, 368, 379, 379, 382, 382, 401, 401, 406, 406, 418, 418, 419, 419, 447, 447, 450, 450, 460, 460, 461, 461, 494, 494, 498, 498, 508, 508, 510, 510, 519, 519, 522, 522, 531, 531, 539, 539, 541, 541, 553, 553, 562, 562, 564, 564, 590, 590, 591, 591, 673, 673, 678, 678, 700, 700, 707, 707, 739, 739, 742, 742, 772, 772, 779, 779, 903, 903, 903, 903, 1006, 1006, 1010, 1010, 1038, 1038, 1058, 1058, 1068, 1068, 1072, 1072, 1076, 1076, 1080, 1080, 1112, 1112, 1118, 1118, 1126, 1126, 1140, 1140, 1159, 1159, 1169, 1169, 1212, 1212, 1225, 1225, 1234, 1234, 1238, 1238, 1245, 1245, 1262, 1262, 1295, 1295, 1316, 1316], "q = (0, 1/2, 1/2)": [37, 37, 44, 44, 49, 49, 64, 64, 64, 64, 73, 73, 74, 74, 80, 80, 82, 82, 83, 83, 94, 94, 95, 95, 105, 105, 106, 106, 116, 116, 117, 117, 125, 125, 126, 126, 133, 133, 139, 139, 149, 149, 153, 153, 156, 156, 163, 163, 171, 171, 178, 178, 185, 185, 189, 189, 193, 193, 202, 202, 211, 211, 211, 211, 236, 236, 242, 242, 249, 249, 252, 252, 261, 261, 262, 262, 276, 276, 280, 280, 303, 303, 306, 306, 309, 309, 312, 312, 325, 325, 325, 325, 333, 333, 341, 341, 353, 353, 356, 356, 366, 366, 369, 369, 382, 382, 382, 382, 402, 402, 404, 404, 418, 418, 420, 420, 446, 446, 450, 450, 460, 460, 462, 462, 496, 496, 497, 497, 508, 508, 509, 509, 519, 519, 523, 523, 525, 525, 538, 538, 541, 541, 553, 553, 562, 562, 563, 563, 590, 590, 591, 591, 676, 676, 677, 677, 702, 702, 706, 706, 742, 742, 743, 743, 774, 774, 778, 778, 903, 903, 903, 903, 1005, 1005, 1012, 1012, 1026, 1026, 1061, 1061, 1067, 1067, 1072, 1072, 1081, 1081, 1082, 1082, 1114, 1114, 1116, 1116, 1125, 1125, 1131, 1131, 1159, 1159, 1170, 1170, 1220, 1220, 1221, 1221, 1233, 1233, 1243, 1243, 1248, 1248, 1261, 1261, 1284, 1284, 1320, 1320], "q = (0, 1/2, 0)": [37, 37, 42, 42, 52, 52, 58, 58, 64, 64, 72, 72, 75, 75, 80, 80, 81, 81, 84, 84, 90, 90, 94, 94, 104, 104, 111, 111, 116, 116, 118, 118, 124, 124, 129, 129, 136, 136, 138, 138, 147, 147, 152, 152, 158, 158, 165, 165, 170, 170, 179, 179, 183, 183, 188, 188, 193, 193, 201, 201, 212, 212, 214, 214, 233, 233, 244, 244, 250, 250, 254, 254, 256, 256, 264, 264, 275, 275, 283, 283, 301, 301, 304, 304, 308, 308, 314, 314, 323, 323, 326, 326, 332, 332, 341, 341, 353, 353, 357, 357, 367, 367, 369, 369, 382, 382, 382, 382, 402, 402, 405, 405, 419, 419, 420, 420, 445, 445, 451, 451, 460, 460, 462, 462, 496, 496, 498, 498, 507, 507, 510, 510, 519, 519, 523, 523, 526, 526, 537, 537, 542, 542, 554, 554, 561, 561, 564, 564, 590, 590, 591, 591, 675, 675, 678, 678, 702, 702, 706, 706, 741, 741, 744, 744, 773, 773, 778, 778, 903, 903, 903, 903, 1004, 1004, 1013, 1013, 1025, 1025, 1061, 1061, 1067, 1067, 1072, 1072, 1079, 1079, 1085, 1085, 1114, 1114, 1116, 1116, 1122, 1122, 1133, 1133, 1159, 1159, 1170, 1170, 1219, 1219, 1222, 1222, 1233, 1233, 1243, 1243, 1250, 1250, 1262, 1262, 1282, 1282, 1321, 1321], "q = (1/2, 0, 0)": [46, 48, 59, 61, 62, 63, 67, 69, 74, 75, 78, 79, 79, 81, 83, 85, 92, 92, 93, 98, 101, 103, 103, 105, 110, 110, 111, 112, 115, 117, 117, 118, 120, 124, 127, 130, 132, 134, 135, 136, 138, 141, 142, 149, 151, 152, 156, 157, 169, 170, 174, 182, 187, 190, 190, 191, 193, 196, 200, 206, 218, 219, 226, 226, 228, 229, 232, 233, 239, 244, 244, 245, 252, 252, 253, 254, 261, 264, 267, 272, 298, 299, 299, 305, 310, 313, 318, 321, 323, 324, 324, 325, 328, 329, 334, 334, 339, 342, 347, 347, 362, 363, 368, 373, 388, 390, 391, 391, 405, 408, 408, 410, 415, 417, 418, 419, 450, 451, 451, 454, 470, 472, 480, 480, 482, 487, 498, 500, 504, 504, 506, 511, 517, 518, 519, 526, 528, 533, 544, 547, 561, 564, 567, 569, 569, 570, 571, 571, 584, 585, 586, 588, 676, 679, 683, 684, 695, 697, 709, 712, 750, 750, 752, 755, 757, 762, 764, 768, 941, 942, 945, 946, 954, 964, 968, 978, 1058, 1059, 1062, 1065, 1075, 1078, 1079, 1081, 1084, 1086, 1086, 1088, 1090, 1101, 1106, 1117, 1145, 1147, 1152, 1152, 1153, 1154, 1156, 1158, 1213, 1213, 1226, 1227, 1234, 1239, 1242, 1245, 1255, 1259, 1262, 1266, 1275, 1280, 1281, 1288], "q = (1/2, 0, 1/2)": [47, 47, 56, 56, 63, 63, 67, 67, 76, 76, 80, 80, 80, 80, 86, 86, 93, 93, 95, 95, 102, 102, 104, 104, 106, 106, 112, 112, 117, 117, 118, 118, 122, 122, 127, 127, 130, 130, 136, 136, 140, 140, 144, 144, 156, 156, 159, 159, 172, 172, 173, 173, 187, 187, 192, 192, 193, 193, 205, 205, 216, 216, 225, 225, 231, 231, 235, 235, 239, 239, 244, 244, 251, 251, 257, 257, 263, 263, 267, 267, 299, 299, 302, 302, 315, 315, 317, 317, 323, 323, 326, 326, 329, 329, 333, 333, 342, 342, 345, 345, 363, 363, 370, 370, 389, 389, 392, 392, 406, 406, 410, 410, 416, 416, 418, 418, 450, 450, 453, 453, 471, 471, 480, 480, 484, 484, 500, 500, 504, 504, 506, 506, 518, 518, 523, 523, 530, 530, 546, 546, 562, 562, 568, 568, 569, 569, 573, 573, 584, 584, 587, 587, 677, 677, 684, 684, 696, 696, 711, 711, 750, 750, 754, 754, 759, 759, 766, 766, 942, 942, 946, 946, 954, 954, 979, 979, 1058, 1058, 1062, 1062, 1077, 1077, 1080, 1080, 1083, 1083, 1087, 1087, 1098, 1098, 1111, 1111, 1146, 1146, 1152, 1152, 1153, 1153, 1157, 1157, 1214, 1214, 1227, 1227, 1235, 1235, 1244, 1244, 1259, 1259, 1261, 1261, 1277, 1277, 1286, 1286], "q = (1/2, 1/2, 1/2)": [51, 51, 58, 58, 63, 63, 70, 70, 77, 77, 79, 79, 84, 84, 88, 88, 91, 91, 92, 92, 94, 94, 96, 96, 110, 110, 110, 110, 116, 116, 119, 119, 122, 122, 127, 127, 133, 133, 135, 135, 140, 140, 151, 151, 156, 156, 158, 158, 173, 173, 179, 179, 187, 187, 187, 187, 197, 197, 198, 198, 222, 222, 225, 225, 229, 229, 233, 233, 241, 241, 245, 245, 255, 255, 256, 256, 264, 264, 271, 271, 300, 300, 302, 302, 312, 312, 313, 313, 324, 324, 326, 326, 331, 331, 331, 331, 339, 339, 346, 346, 366, 366, 368, 368, 389, 389, 390, 390, 408, 408, 410, 410, 415, 415, 419, 419, 450, 450, 452, 452, 470, 470, 482, 482, 483, 483, 501, 501, 504, 504, 504, 504, 517, 517, 521, 521, 534, 534, 544, 544, 562, 562, 562, 562, 570, 570, 575, 575, 585, 585, 586, 586, 680, 680, 682, 682, 698, 698, 710, 710, 750, 750, 753, 753, 760, 760, 766, 766, 943, 943, 946, 946, 955, 955, 967, 967, 1054, 1054, 1065, 1065, 1078, 1078, 1079, 1079, 1086, 1086, 1086, 1086, 1098, 1098, 1108, 1108, 1148, 1148, 1149, 1149, 1156, 1156, 1156, 1156, 1222, 1222, 1224, 1224, 1239, 1239, 1243, 1243, 1256, 1256, 1259, 1259, 1277, 1277, 1291, 1291], "q = (1/2, 1/2, 0)": [55, 55, 58, 58, 64, 64, 69, 69, 75, 75, 80, 80, 83, 83, 88, 88, 91, 91, 92, 92, 95, 95, 97, 97, 106, 106, 111, 111, 115, 115, 118, 118, 122, 122, 129, 129, 133, 133, 136, 136, 140, 140, 152, 152, 153, 153, 161, 161, 172, 172, 179, 179, 185, 185, 191, 191, 192, 192, 202, 202, 219, 219, 226, 226, 228, 228, 237, 237, 240, 240, 246, 246, 251, 251, 256, 256, 263, 263, 275, 275, 299, 299, 304, 304, 308, 308, 316, 316, 323, 323, 325, 325, 330, 330, 333, 333, 337, 337, 347, 347, 365, 365, 368, 368, 388, 388, 391, 391, 408, 408, 410, 410, 415, 415, 419, 419, 449, 449, 452, 452, 470, 470, 480, 480, 485, 485, 500, 500, 503, 503, 505, 505, 518, 518, 520, 520, 533, 533, 545, 545, 562, 562, 563, 563, 569, 569, 575, 575, 584, 584, 586, 586, 680, 680, 682, 682, 697, 697, 710, 710, 750, 750, 753, 753, 760, 760, 766, 766, 942, 942, 947, 947, 955, 955, 965, 965, 1054, 1054, 1067, 1067, 1077, 1077, 1081, 1081, 1085, 1085, 1087, 1087, 1093, 1093, 1109, 1109, 1146, 1146, 1150, 1150, 1155, 1155, 1157, 1157, 1222, 1222, 1224, 1224, 1239, 1239, 1244, 1244, 1249, 1249, 1268, 1268, 1274, 1274, 1291, 1291]}, "dispersion_cm-1": {"(ζ, 0, 0)": {"ζ = 0": [0, 0, 0, 47, 53, 55, 56, 63, 64, 65, 66, 66, 68, 77, 79, 79, 86, "…", 1263, 1279, 1297, 1305, 1316], "ζ = 1/4*": [37, 40, 47, 52, 56, 59, 59, 62, 68, 70, 73, 75, 79, 80, 81, "…", 1263, 1276, 1288, 1298, 1301], "ζ = 1/2": [46, 48, 59, 61, 62, 63, 67, 69, 74, 75, 78, 79, 79, 81, 83, "…", 1266, 1275, 1280, 1281, 1288]}, "(0, ζ, 0)": {"ζ = 0": [0, 0, 0, 47, 53, 55, 56, 63, 64, 65, 66, 67, 68, 77, 79, 79, 86, 86, 87, "…", 1263, 1271, 1297, 1305, 1328], "ζ = 1/4*": [20, 31, 35, 42, 48, 53, 58, 62, 65, 67, 67, 69, 72, 76, 78, "…", 1262, 1276, 1289, 1313, 1326], "ζ = 1/2": [37, 37, 42, 42, 52, 52, 58, 58, 64, 64, 72, 72, 75, 75, 80, 80, 81, 81, 84, 84, 90, 90, 94, 94, 104, 104, 111, 111, 116, 116, "…", 1243, 1243, 1250, 1250, 1262, 1262, 1282, 1282, 1321, 1321]}, "(0, 0, ζ)": {"ζ = 0": [0, 0, 0, 47, 53, 55, 56, 63, 64, 65, 66, 66, 68, 77, 79, 79, 86, "…", 1263, 1293, 1297, 1316, 1317], "ζ = 1/4*": [14, 17, 25, 43, 44, 56, 60, 63, 65, 65, 65, 69, 70, 75, 77, "…", 1263, 1293, 1297, 1316, 1316], "ζ = 1/2": [28, 28, 32, 32, 51, 51, 63, 63, 64, 64, 65, 65, 74, 74, 79, 79, 83, 83, 91, 91, 98, 98, 101, 101, 110, 110, 112, 112, 117, 117, "…", 1238, 1238, 1245, 1245, 1262, 1262, 1295, 1295, 1316, 1316]}}, "density_of_states": {"bin_width_cm-1": 100, "percent_of_modes": [10, 17, 10, 13, 9, 11, 3, 5, 0, 3, 6, 5, 7, 1]}, "mean_frequency_cm-1": 506, "mean_frequency_by_element_cm-1": {"Ba": 95, "Ca": 231, "P": 639, "O": 519}, "debye_temperature_of_the_mean_frequency_K": 971, "widest_gap_cm-1": 124, "branch_groups": [{"branches": 108, "range_cm-1": [0, 392], "kinetic_energy_percent": {"O": 65, "P": 13, "Ba": 11, "Ca": 11}}, {"branches": 8, "range_cm-1": [401, 420], "kinetic_energy_percent": {"O": 77, "P": 21}}, {"branches": 36, "range_cm-1": [445, 593], "kinetic_energy_percent": {"O": 74, "P": 25}}, {"branches": 4, "range_cm-1": [671, 684], "kinetic_energy_percent": {"O": 55, "P": 45}}, {"branches": 4, "range_cm-1": [695, 712], "kinetic_energy_percent": {"O": 50, "P": 50}}, {"branches": 8, "range_cm-1": [739, 779], "kinetic_energy_percent": {"P": 64, "O": 36}}, {"branches": 32, "range_cm-1": [903, 1171], "kinetic_energy_percent": {"O": 79, "P": 21}}, {"branches": 16, "range_cm-1": [1212, 1328], "kinetic_energy_percent": {"O": 55, "P": 45}}], "zero_point_energy_meV_per_atom": 94.2, "vibrational_free_energy_meV_per_atom": {"50 K": 94, "100 K": 92, "200 K": 83, "298 K": 68, "600 K": -9, "1000 K": -162}, "vibrational_entropy_J_per_K_mol_atoms": {"50 K": 1.7, "100 K": 5.1, "200 K": 11.9, "298 K": 17.6, "600 K": 30.8, "1000 K": 42.2}, "isochoric_heat_capacity_J_per_K_mol_atoms": {"50 K": 3.2, "100 K": 7.1, "200 K": 12.6, "298 K": 16.0, "600 K": 21.2, "1000 K": 23.4}, "isochoric_specific_heat_at_298_K_J_per_g_K": 0.585, "mean_on_site_force_constant_N_per_m": {"Ba": 94, "Ca": 148, "P": 1035, "O": 383}, "rms_displacement_along_one_axis_at_298_K_Å": {"Ba": 0.1, "Ca": 0.095, "P": 0.089, "O": 0.118}, "rms_displacement_along_one_axis_at_0_K_Å": {"Ba": 0.039, "Ca": 0.048, "P": 0.043, "O": 0.063}, "rms_displacement_by_axis_at_298_K_Å": {"Ba": {"a": 0.088, "b": 0.106, "c": 0.101}, "Ca": {"a": 0.085, "b": 0.106, "c": 0.093}, "P": {"a": 0.082, "b": 0.09, "c": 0.092}, "O": {"a": 0.111, "b": 0.12, "c": 0.121}}}, "structure": {"cell": {"a": 7.257, "b": 9.246, "c": 16.773, "beta": 114.65}, "sites": [["Ba", "4e", 0.1478, 0.1081, 0.1333], ["Ca", "4e", 0.3463, 0.7372, 0.8444], ["P", "4e", 0.0867, 0.1025, 0.3233], ["P", "4e", 0.2774, 0.7486, 0.5427], ["P", "4e", 0.3052, 0.5184, 0.1723], ["P", "4e", 0.3136, 0.1595, 0.9388], ["O", "4e", 0.0183, 0.7056, 0.2502], ["O", "4e", 0.0706, 0.5105, 0.1538], ["O", "4e", 0.1397, 0.654, 0.5651], ["O", "4e", 0.1904, 0.0399, 0.8838], ["O", "4e", 0.2007, 0.1861, 0.4136], ["O", "4e", 0.2166, 0.7253, 0.9473], ["O", "4e", 0.2304, 0.4988, 0.8089], ["O", "4e", 0.3006, 0.595, 0.0862], ["O", "4e", 0.3677, 0.1338, 0.6681], ["O", "4e", 0.3886, 0.1514, 0.0364], ["O", "4e", 0.4214, 0.6062, 0.2522], ["O", "4e", 0.4987, 0.1847, 0.9109]], "relaxed_in": "r²SCAN", "starting_structure": "a calculated one from the Materials Project"}, "ground_state": {"method": "r²SCAN", "program": "dft", "energy_above_hull_meV_per_atom": 0, "magnetic_order": "none"}, "notes_on_the_results": {"notes": ["The zone's boundary is listed only where a wave doubles the cell. The softest mode there has 40% of its kinetic energy on O, 29% on Ba and 24% on P, and moves the atoms mostly along b."]}, "run_times": {"this_property": ["r²SCAN single point, 490 runs: from 15 s (72 atoms, 16 k-points) to 3.6 min (144 atoms, 8 k-points) on 16 vCPUs, summing to 9.7 h.", "r²SCAN DFPT permittivity and Born charges with their ground state (72 atoms, 12 k-points, further k-points of its own for the field's response): 77 s on 16 vCPUs (Intel Xeon).", "phonopy, phonon spectrum and thermal properties from given force constants (72 atoms): 21 s on 4 vCPUs (AMD EPYC).", "phonopy, phonon density of states from given force constants (72 atoms): 5 s on 4 vCPUs (AMD EPYC).", "phonopy, phonon dispersion from given force constants (72 atoms): 4 s on 4 vCPUs (AMD EPYC).", "Together these used 156 vCPU-hours."]}}